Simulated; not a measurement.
{"series": "insertion in a surface bond, as the reaction changes (crystal: 4H-SiC; face: (11-20); cover of the other sites: H; other atom's group: H; at a surface Si atom)", "what_changes": "the reaction", "about": "These values are gathered from the members' own records, and the series may have further members that aren't given here. A pair of members is compared in the methods that have both. The methods disagree on it if two put it in opposite orders, each by more than any stated margin, and it's otherwise too close to tell if one is within that margin. Signs are counted likewise. A percentage is null where the mean size is within the margin. Agreement between methods doesn't show that they're right.", "quantities": [{"quantity": "the barrier from the lowest earlier minimum on the surface to the saddle, in eV", "methods_and_checks": ["Plane-wave PAW DFT on slabs in VASP 6.6.1, with no zero-point terms. A learned potential proposed the structures, r²SCAN+rVV10 converged them, and any other method is a single point on those. This sort of step hasn't been checked against measurements. Where 17 of our saddles' energies from the gas were set against experiments, mostly for small molecules on silicon and metals, r²SCAN+rVV10 was off by 0.38 eV on average (70% of their mean size), and too low in 16. On the same structures the error was 0.30 eV (55%) in rev-vdW-DF2, 0.28 eV (51%) in RPBE. These checks, and any counts of repeated searches, are from calculations in our DFT code, another code. On our DFT code's structures for 81 cases, VASP's barriers and energies differed from that code's by a mean 0.016 eV in r²SCAN+rVV10 (1.4% of their mean size), by 0.009 eV or less in HSE06-D3(BJ) and RPBE (under 1%), and by 0.031 eV in rev-vdW-DF2 (3%). In the 38 quickest of 64 cases that were repeated whole, r²SCAN+rVV10's values differed by a median 0.013 eV (1%). But three of those searches ended with another path or site, and had values up to fourfold, or 1.5 eV, apart. RPBE has no dispersion term, so can put a state that dispersion binds, as it does a large adsorbed molecule, far too high. The methods' agreement is therefore also counted without it. A value “on a cluster” is a hybrid's on the slab, corrected to the named method on a cluster that is cut from it, and so isn't independent of that hybrid's."], "members": [{"member": "SiCl₂(g) + CH₃* → CH₂(SiHCl₂)*", "note": "Its own record lists a doubt.", "r²SCAN+rVV10": 2.06, "CCSD(T) on a cluster": 2.24, "HSE06-D3(BJ)": 2.29, "rev-vdW-DF2": 2.13, "RPBE": 1.97, "ωB97M-V on a cluster": 2.45}, {"member": "SiH₂(g) + CH₃* → CH₂(SiH₃)*", "r²SCAN+rVV10": 0.65, "CCSD(T) on a cluster": 0.89, "HSE06-D3(BJ)": 0.8, "rev-vdW-DF2": 0.67, "RPBE": 0.69, "ωB97M-V on a cluster": 1.0}], "agreement": {"margin": 0.03, "all methods but CCSD(T) on a cluster and RPBE and ωB97M-V on a cluster": {"on_each_member's_sign": {"agree": 2, "disagree": 0}, "on_each_pair's_order": {"agree": 1, "disagree": 0}}, "all methods": {"on_each_member's_sign": {"agree": 2, "disagree": 0}, "on_each_pair's_order": {"agree": 1, "disagree": 0}}, "HSE06-D3(BJ) against r²SCAN+rVV10": {"on_each_member's_sign": {"agree": 2, "disagree": 0}, "on_each_pair's_order": {"agree": 1, "disagree": 0}, "mean_difference": 0.19, "mean_absolute_difference_as_percent_of_the_mean_size": 14.0, "mean_absolute_difference_in_changes_between_members_as_percent_of_their_mean_size": 5.7}, "rev-vdW-DF2 against r²SCAN+rVV10": {"on_each_member's_sign": {"agree": 2, "disagree": 0}, "on_each_pair's_order": {"agree": 1, "disagree": 0}, "mean_difference": 0.045, "mean_absolute_difference_as_percent_of_the_mean_size": 3.3, "mean_absolute_difference_in_changes_between_members_as_percent_of_their_mean_size": 3.5}, "CCSD(T) on a cluster against r²SCAN+rVV10": {"on_each_member's_sign": {"agree": 2, "disagree": 0}, "on_each_pair's_order": {"agree": 1, "disagree": 0}, "mean_difference": 0.21, "mean_absolute_difference_as_percent_of_the_mean_size": 15.5, "mean_absolute_difference_in_changes_between_members_as_percent_of_their_mean_size": 4.3}, "RPBE against r²SCAN+rVV10": {"on_each_member's_sign": {"agree": 2, "disagree": 0}, "on_each_pair's_order": {"agree": 1, "disagree": 0}, "mean_difference": -0.025, "mean_absolute_difference_as_percent_of_the_mean_size": 4.8, "mean_absolute_difference_in_changes_between_members_as_percent_of_their_mean_size": 9.2}, "ωB97M-V on a cluster against r²SCAN+rVV10": {"on_each_member's_sign": {"agree": 2, "disagree": 0}, "on_each_pair's_order": {"agree": 1, "disagree": 0}, "mean_difference": 0.37, "mean_absolute_difference_as_percent_of_the_mean_size": 27.3, "mean_absolute_difference_in_changes_between_members_as_percent_of_their_mean_size": 2.8}}}, {"quantity": "the largest rise on the whole way from the reactants to the products, any desorption included, in eV", "methods_and_checks": ["Plane-wave PAW DFT on slabs in VASP 6.6.1, with no zero-point terms. A learned potential proposed the structures, r²SCAN+rVV10 converged them, and any other method is a single point on those. This sort of step hasn't been checked against measurements. Where 17 of our saddles' energies from the gas were set against experiments, mostly for small molecules on silicon and metals, r²SCAN+rVV10 was off by 0.38 eV on average (70% of their mean size), and too low in 16. On the same structures the error was 0.30 eV (55%) in rev-vdW-DF2, 0.28 eV (51%) in RPBE. These checks, and any counts of repeated searches, are from calculations in our DFT code, another code. On our DFT code's structures for 81 cases, VASP's barriers and energies differed from that code's by a mean 0.016 eV in r²SCAN+rVV10 (1.4% of their mean size), by 0.009 eV or less in HSE06-D3(BJ) and RPBE (under 1%), and by 0.031 eV in rev-vdW-DF2 (3%). In the 38 quickest of 64 cases that were repeated whole, r²SCAN+rVV10's values differed by a median 0.013 eV (1%). But three of those searches ended with another path or site, and had values up to fourfold, or 1.5 eV, apart. RPBE has no dispersion term, so can put a state that dispersion binds, as it does a large adsorbed molecule, far too high. The methods' agreement is therefore also counted without it. A value “on a cluster” is a hybrid's on the slab, corrected to the named method on a cluster that is cut from it, and so isn't independent of that hybrid's."], "members": [{"member": "SiCl₂(g) + CH₃* → CH₂(SiHCl₂)*", "note": "Its own record lists a doubt.", "r²SCAN+rVV10": 2.06, "CCSD(T) on a cluster": 2.24, "HSE06-D3(BJ)": 2.29, "rev-vdW-DF2": 2.13, "RPBE": 2.03, "ωB97M-V on a cluster": 2.45}, {"member": "SiH₂(g) + CH₃* → CH₂(SiH₃)*", "r²SCAN+rVV10": 0.65, "CCSD(T) on a cluster": 0.89, "HSE06-D3(BJ)": 0.8, "rev-vdW-DF2": 0.67, "RPBE": 0.69, "ωB97M-V on a cluster": 1.0}], "agreement": {"margin": 0.03, "all methods but CCSD(T) on a cluster and RPBE and ωB97M-V on a cluster": {"on_each_member's_sign": {"agree": 2, "disagree": 0}, "on_each_pair's_order": {"agree": 1, "disagree": 0}}, "all methods": {"on_each_member's_sign": {"agree": 2, "disagree": 0}, "on_each_pair's_order": {"agree": 1, "disagree": 0}}, "HSE06-D3(BJ) against r²SCAN+rVV10": {"on_each_member's_sign": {"agree": 2, "disagree": 0}, "on_each_pair's_order": {"agree": 1, "disagree": 0}, "mean_difference": 0.19, "mean_absolute_difference_as_percent_of_the_mean_size": 14.0, "mean_absolute_difference_in_changes_between_members_as_percent_of_their_mean_size": 5.7}, "rev-vdW-DF2 against r²SCAN+rVV10": {"on_each_member's_sign": {"agree": 2, "disagree": 0}, "on_each_pair's_order": {"agree": 1, "disagree": 0}, "mean_difference": 0.045, "mean_absolute_difference_as_percent_of_the_mean_size": 3.3, "mean_absolute_difference_in_changes_between_members_as_percent_of_their_mean_size": 3.5}, "CCSD(T) on a cluster against r²SCAN+rVV10": {"on_each_member's_sign": {"agree": 2, "disagree": 0}, "on_each_pair's_order": {"agree": 1, "disagree": 0}, "mean_difference": 0.21, "mean_absolute_difference_as_percent_of_the_mean_size": 15.5, "mean_absolute_difference_in_changes_between_members_as_percent_of_their_mean_size": 4.3}, "RPBE against r²SCAN+rVV10": {"on_each_member's_sign": {"agree": 2, "disagree": 0}, "on_each_pair's_order": {"agree": 1, "disagree": 0}, "mean_difference": 0.005, "mean_absolute_difference_as_percent_of_the_mean_size": 2.6, "mean_absolute_difference_in_changes_between_members_as_percent_of_their_mean_size": 5.0}, "ωB97M-V on a cluster against r²SCAN+rVV10": {"on_each_member's_sign": {"agree": 2, "disagree": 0}, "on_each_pair's_order": {"agree": 1, "disagree": 0}, "mean_difference": 0.37, "mean_absolute_difference_as_percent_of_the_mean_size": 27.3, "mean_absolute_difference_in_changes_between_members_as_percent_of_their_mean_size": 2.8}}}, {"quantity": "the saddle's energy from the gas, in eV", "methods_and_checks": ["Plane-wave PAW DFT on slabs in VASP 6.6.1, with no zero-point terms. A learned potential proposed the structures, r²SCAN+rVV10 converged them, and any other method is a single point on those. This sort of step hasn't been checked against measurements. Where 17 of our saddles' energies from the gas were set against experiments, mostly for small molecules on silicon and metals, r²SCAN+rVV10 was off by 0.38 eV on average (70% of their mean size), and too low in 16. On the same structures the error was 0.30 eV (55%) in rev-vdW-DF2, 0.28 eV (51%) in RPBE. These checks, and any counts of repeated searches, are from calculations in our DFT code, another code. On our DFT code's structures for 81 cases, VASP's barriers and energies differed from that code's by a mean 0.016 eV in r²SCAN+rVV10 (1.4% of their mean size), by 0.009 eV or less in HSE06-D3(BJ) and RPBE (under 1%), and by 0.031 eV in rev-vdW-DF2 (3%). In the 38 quickest of 64 cases that were repeated whole, r²SCAN+rVV10's values differed by a median 0.013 eV (1%). But three of those searches ended with another path or site, and had values up to fourfold, or 1.5 eV, apart. RPBE has no dispersion term, so can put a state that dispersion binds, as it does a large adsorbed molecule, far too high. The methods' agreement is therefore also counted without it. A value “on a cluster” is a hybrid's on the slab, corrected to the named method on a cluster that is cut from it, and so isn't independent of that hybrid's."], "members": [{"member": "SiCl₂(g) + CH₃* → CH₂(SiHCl₂)*", "note": "Its own record lists a doubt.", "r²SCAN+rVV10": 1.36, "CCSD(T) on a cluster": 1.58, "HSE06-D3(BJ)": 1.42, "rev-vdW-DF2": 1.46, "RPBE": 2.03, "ωB97M-V on a cluster": 1.75}, {"member": "SiH₂(g) + CH₃* → CH₂(SiH₃)*", "r²SCAN+rVV10": 0.17, "CCSD(T) on a cluster": 0.51, "HSE06-D3(BJ)": 0.27, "rev-vdW-DF2": 0.24, "RPBE": 0.65, "ωB97M-V on a cluster": 0.59}], "agreement": {"margin": 0.03, "all methods but CCSD(T) on a cluster and RPBE and ωB97M-V on a cluster": {"on_each_member's_sign": {"agree": 2, "disagree": 0}, "on_each_pair's_order": {"agree": 1, "disagree": 0}}, "all methods": {"on_each_member's_sign": {"agree": 2, "disagree": 0}, "on_each_pair's_order": {"agree": 1, "disagree": 0}}, "HSE06-D3(BJ) against r²SCAN+rVV10": {"on_each_member's_sign": {"agree": 2, "disagree": 0}, "on_each_pair's_order": {"agree": 1, "disagree": 0}, "mean_difference": 0.08, "mean_absolute_difference_as_percent_of_the_mean_size": 10.5, "mean_absolute_difference_in_changes_between_members_as_percent_of_their_mean_size": 3.4}, "rev-vdW-DF2 against r²SCAN+rVV10": {"on_each_member's_sign": {"agree": 2, "disagree": 0}, "on_each_pair's_order": {"agree": 1, "disagree": 0}, "mean_difference": 0.085, "mean_absolute_difference_as_percent_of_the_mean_size": 11.1, "mean_absolute_difference_in_changes_between_members_as_percent_of_their_mean_size": 2.5}, "CCSD(T) on a cluster against r²SCAN+rVV10": {"on_each_member's_sign": {"agree": 2, "disagree": 0}, "on_each_pair's_order": {"agree": 1, "disagree": 0}, "mean_difference": 0.28, "mean_absolute_difference_as_percent_of_the_mean_size": 36.6, "mean_absolute_difference_in_changes_between_members_as_percent_of_their_mean_size": 10.1}, "RPBE against r²SCAN+rVV10": {"on_each_member's_sign": {"agree": 2, "disagree": 0}, "on_each_pair's_order": {"agree": 1, "disagree": 0}, "mean_difference": 0.575, "mean_absolute_difference_as_percent_of_the_mean_size": 75.2, "mean_absolute_difference_in_changes_between_members_as_percent_of_their_mean_size": 16.0}, "ωB97M-V on a cluster against r²SCAN+rVV10": {"on_each_member's_sign": {"agree": 2, "disagree": 0}, "on_each_pair's_order": {"agree": 1, "disagree": 0}, "mean_difference": 0.405, "mean_absolute_difference_as_percent_of_the_mean_size": 52.9, "mean_absolute_difference_in_changes_between_members_as_percent_of_their_mean_size": 2.5}}}, {"quantity": "the adsorption energy, in eV", "methods_and_checks": ["Plane-wave PAW DFT on slabs in VASP 6.6.1, with no zero-point terms. A learned potential proposed the structures, r²SCAN+rVV10 converged them, and any other method is a single point on those. This sort of step hasn't been checked against measurements. Where 17 of our saddles' energies from the gas were set against experiments, mostly for small molecules on silicon and metals, r²SCAN+rVV10 was off by 0.38 eV on average (70% of their mean size), and too low in 16. On the same structures the error was 0.30 eV (55%) in rev-vdW-DF2, 0.28 eV (51%) in RPBE. These checks, and any counts of repeated searches, are from calculations in our DFT code, another code. On our DFT code's structures for 81 cases, VASP's barriers and energies differed from that code's by a mean 0.016 eV in r²SCAN+rVV10 (1.4% of their mean size), by 0.009 eV or less in HSE06-D3(BJ) and RPBE (under 1%), and by 0.031 eV in rev-vdW-DF2 (3%). In the 38 quickest of 64 cases that were repeated whole, r²SCAN+rVV10's values differed by a median 0.013 eV (1%). But three of those searches ended with another path or site, and had values up to fourfold, or 1.5 eV, apart. RPBE has no dispersion term, so can put a state that dispersion binds, as it does a large adsorbed molecule, far too high. The methods' agreement is therefore also counted without it. A value “on a cluster” is a hybrid's on the slab, corrected to the named method on a cluster that is cut from it, and so isn't independent of that hybrid's."], "members": [{"member": "SiCl₂(g) + CH₃* → CH₂(SiHCl₂)*", "note": "Its own record lists a doubt.", "r²SCAN+rVV10": -0.7, "CCSD(T) on a cluster": -0.66, "HSE06-D3(BJ)": -0.87, "rev-vdW-DF2": -0.67, "RPBE": 0.06, "ωB97M-V on a cluster": -0.7}, {"member": "SiH₂(g) + CH₃* → CH₂(SiH₃)*", "r²SCAN+rVV10": -0.48, "CCSD(T) on a cluster": -0.38, "HSE06-D3(BJ)": -0.53, "rev-vdW-DF2": -0.43, "RPBE": -0.04, "ωB97M-V on a cluster": -0.41}], "agreement": {"margin": 0.03, "all methods but CCSD(T) on a cluster and RPBE and ωB97M-V on a cluster": {"on_each_member's_sign": {"agree": 2, "disagree": 0}, "on_each_pair's_order": {"agree": 1, "disagree": 0}}, "all methods": {"on_each_member's_sign": {"agree": 1, "disagree": 1}, "on_each_pair's_order": {"agree": 0, "disagree": 1}}, "HSE06-D3(BJ) against r²SCAN+rVV10": {"on_each_member's_sign": {"agree": 2, "disagree": 0}, "on_each_pair's_order": {"agree": 1, "disagree": 0}, "mean_difference": -0.11, "mean_absolute_difference_as_percent_of_the_mean_size": 18.6, "mean_absolute_difference_in_changes_between_members_as_percent_of_their_mean_size": 54.5}, "rev-vdW-DF2 against r²SCAN+rVV10": {"on_each_member's_sign": {"agree": 2, "disagree": 0}, "on_each_pair's_order": {"agree": 1, "disagree": 0}, "mean_difference": 0.04, "mean_absolute_difference_as_percent_of_the_mean_size": 6.8, "mean_absolute_difference_in_changes_between_members_as_percent_of_their_mean_size": 9.1}, "CCSD(T) on a cluster against r²SCAN+rVV10": {"on_each_member's_sign": {"agree": 2, "disagree": 0}, "on_each_pair's_order": {"agree": 1, "disagree": 0}, "mean_difference": 0.07, "mean_absolute_difference_as_percent_of_the_mean_size": 11.9, "mean_absolute_difference_in_changes_between_members_as_percent_of_their_mean_size": 27.3}, "RPBE against r²SCAN+rVV10": {"on_each_member's_sign": {"agree": 1, "disagree": 1}, "on_each_pair's_order": {"agree": 0, "disagree": 1}, "mean_difference": 0.6, "mean_absolute_difference_as_percent_of_the_mean_size": 101.7, "mean_absolute_difference_in_changes_between_members_as_percent_of_their_mean_size": 145.5}, "ωB97M-V on a cluster against r²SCAN+rVV10": {"on_each_member's_sign": {"agree": 2, "disagree": 0}, "on_each_pair's_order": {"agree": 1, "disagree": 0}, "mean_difference": 0.035, "mean_absolute_difference_as_percent_of_the_mean_size": 5.9, "mean_absolute_difference_in_changes_between_members_as_percent_of_their_mean_size": 31.8}}}, {"quantity": "the reaction energy, in eV", "methods_and_checks": ["Plane-wave PAW DFT on slabs in VASP 6.6.1, with no zero-point terms. A learned potential proposed the structures, r²SCAN+rVV10 converged them, and any other method is a single point on those. This sort of step hasn't been checked against measurements. Where 17 of our saddles' energies from the gas were set against experiments, mostly for small molecules on silicon and metals, r²SCAN+rVV10 was off by 0.38 eV on average (70% of their mean size), and too low in 16. On the same structures the error was 0.30 eV (55%) in rev-vdW-DF2, 0.28 eV (51%) in RPBE. These checks, and any counts of repeated searches, are from calculations in our DFT code, another code. On our DFT code's structures for 81 cases, VASP's barriers and energies differed from that code's by a mean 0.016 eV in r²SCAN+rVV10 (1.4% of their mean size), by 0.009 eV or less in HSE06-D3(BJ) and RPBE (under 1%), and by 0.031 eV in rev-vdW-DF2 (3%). In the 38 quickest of 64 cases that were repeated whole, r²SCAN+rVV10's values differed by a median 0.013 eV (1%). But three of those searches ended with another path or site, and had values up to fourfold, or 1.5 eV, apart. RPBE has no dispersion term, so can put a state that dispersion binds, as it does a large adsorbed molecule, far too high. The methods' agreement is therefore also counted without it. A value “on a cluster” is a hybrid's on the slab, corrected to the named method on a cluster that is cut from it, and so isn't independent of that hybrid's."], "members": [{"member": "SiCl₂(g) + CH₃* → CH₂(SiHCl₂)*", "note": "Its own record lists a doubt.", "r²SCAN+rVV10": -1.92, "CCSD(T) on a cluster": -1.92, "HSE06-D3(BJ)": -1.97, "rev-vdW-DF2": -1.59, "RPBE": -1.02, "ωB97M-V on a cluster": -1.82}, {"member": "SiH₂(g) + CH₃* → CH₂(SiH₃)*", "r²SCAN+rVV10": -2.77, "CCSD(T) on a cluster": -2.63, "HSE06-D3(BJ)": -2.75, "rev-vdW-DF2": -2.51, "RPBE": -2.1, "ωB97M-V on a cluster": -2.59}], "agreement": {"margin": 0.03, "all methods but CCSD(T) on a cluster and RPBE and ωB97M-V on a cluster": {"on_each_member's_sign": {"agree": 2, "disagree": 0}, "on_each_pair's_order": {"agree": 1, "disagree": 0}}, "all methods": {"on_each_member's_sign": {"agree": 2, "disagree": 0}, "on_each_pair's_order": {"agree": 1, "disagree": 0}}, "HSE06-D3(BJ) against r²SCAN+rVV10": {"on_each_member's_sign": {"agree": 2, "disagree": 0}, "on_each_pair's_order": {"agree": 1, "disagree": 0}, "mean_difference": -0.015, "mean_absolute_difference_as_percent_of_the_mean_size": 1.5, "mean_absolute_difference_in_changes_between_members_as_percent_of_their_mean_size": 8.2}, "rev-vdW-DF2 against r²SCAN+rVV10": {"on_each_member's_sign": {"agree": 2, "disagree": 0}, "on_each_pair's_order": {"agree": 1, "disagree": 0}, "mean_difference": 0.295, "mean_absolute_difference_as_percent_of_the_mean_size": 12.6, "mean_absolute_difference_in_changes_between_members_as_percent_of_their_mean_size": 8.2}, "CCSD(T) on a cluster against r²SCAN+rVV10": {"on_each_member's_sign": {"agree": 2, "disagree": 0}, "on_each_pair's_order": {"agree": 1, "disagree": 0}, "mean_difference": 0.07, "mean_absolute_difference_as_percent_of_the_mean_size": 3.0, "mean_absolute_difference_in_changes_between_members_as_percent_of_their_mean_size": 16.5}, "RPBE against r²SCAN+rVV10": {"on_each_member's_sign": {"agree": 2, "disagree": 0}, "on_each_pair's_order": {"agree": 1, "disagree": 0}, "mean_difference": 0.785, "mean_absolute_difference_as_percent_of_the_mean_size": 33.5, "mean_absolute_difference_in_changes_between_members_as_percent_of_their_mean_size": 27.1}, "ωB97M-V on a cluster against r²SCAN+rVV10": {"on_each_member's_sign": {"agree": 2, "disagree": 0}, "on_each_pair's_order": {"agree": 1, "disagree": 0}, "mean_difference": 0.14, "mean_absolute_difference_as_percent_of_the_mean_size": 6.0, "mean_absolute_difference_in_changes_between_members_as_percent_of_their_mean_size": 9.4}}}]}